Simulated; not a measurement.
{"formula": "HfS3", "space_group": "Cmcm", "property": "point defect", "of": {"defect": "O on S's site", "site": ["S", "4c", 0, 0.7239, 0.25]}, "method": {"name": "HSE06 supercell at one k-point, with the atoms held where r²SCAN+rVV10 left them after a search in PBEsol, and corrected for its size", "program": "VASP 6.6.1, with our DFT code for the band gap and the permittivities, and pydefect 0.10.1 for the correction"}, "notes": ["Charges from +2 to −2 were calculated, in a supercell of 48 atoms whose images lie 10.1 Å apart. There, at one mean-value k-point, away from Γ, VASP relaxed 21 defect structures with PBEsol, and then, with r²SCAN+rVV10, the best at each charge that the defect held. A relaxation stops, often at its first step in the second functional, once it is predicted to gain under 4 meV more in the first or 8 meV in the second, and that gain is counted. One that runs out of steps may have up to 50 meV left. The size correction (after Kumagai and Oba) uses a static permittivity of 5.5 to 14.3 by axis. Of two sites it is on the one that is lowest at a charge of 0, by 0.18 eV in PBEsol. Its other charges were started only there, and on another site its levels may differ.", "VASP then ran HSE06 on three of the defect's structures and on the perfect cell, with the atoms held. Those are the states that were stable in r²SCAN or might become so, and the hybrid hasn't tested any other charge. The valence-band top is the perfect cell's highest level, moved by r²SCAN's step from its k-point to the true top, and the gap of 1.8 eV is HSE06's by our DFT code. These values leave out spin–orbit coupling, which hardly changes the ground state's gap.", "An electron that might trap itself beside it wasn't sought. Only the nearest neighbours are listed, so longer bonds may be left out.", "The remaining notes are on the crystal's structure and ground state.", "The gap in r²SCAN+rVV10 is typically 20 to 30% too narrow, by our tests."], "caution": "The crystal's structure or ground state is in some doubt; see the notes after the results.", "values": {"host_band_gap_eV": 1.79, "stable_charges": [0], "transition_levels": []}, "structure": {"cell": {"a": 5.1, "b": 18.193, "c": 3.596}, "sites": [["Hf", "4c", 0, 0.1742, 0.25], ["S", "4c", 0, 0.7239, 0.25], ["S", "8g", 0.2042, 0.9111, 0.25]], "relaxed_in": "r²SCAN+rVV10", "starting_structure": "a calculated one from the Alexandria database"}, "ground_state": {"method": "r²SCAN+rVV10", "program": "our DFT code", "energy_above_hull_meV_per_atom": 8, "magnetic_order": "none"}, "notes_on_the_results": {"notes": ["The defect is neutral at every Fermi level, with no level found in the gap. No positive state was found to be stable in the gap. No negative state was found to be stable in the gap (though the crossing (0/−2) lies only 0.17 eV inside the conduction band).", "Counting from the valence-band top, the study from r²SCAN+rVV10's energies, in the same gap, has (0/−2) at 1.73 eV.", "At a charge of 0, it has 3 Hf at 2.11 to 2.34 Å, where S had 4 Hf at 2.58 to 2.71 Å (of which 1 Hf is now 3.42 Å away), and lies 0.6 Å off the site.", "The remaining notes are on the crystal's structure and ground state.", "The crystal lies 8 meV per atom above another structure of this formula, one from the Materials Project in space group P2_1/m."], "on_the_method": {"known_error": "This sort of defect wasn't checked systematically, but donors' levels deeper than 0.1 eV were 0.3 eV from measured ones on average, and anion vacancies' 0.5 eV."}}, "run_times": {"this_property": ["Our DFT code, r²SCAN single point, 2 runs (8 atoms): 8 s (60 k-points) and 10 s (224 k-points) on 4 vCPUs (AMD EPYC).", "Our DFT code, r²SCAN single point with band energies, 2 runs (8 atoms, 60 k-points): 6 s (bands at 4 k-points) and 10 s (bands at 68 k-points) on 4 vCPUs (AMD EPYC).", "Our DFT code, HSE06 single point with band energies (8 atoms, 96 k-points, bands at 1 k-point): 47 s on 16 vCPUs (AMD EPYC).", "Our DFT code, r²SCAN single point with band energies (8 atoms, 140 k-points, bands at 4 k-points): 5 s on 4 vCPUs (AMD EPYC).", "Our DFT code, r²SCAN DFPT Γ-point phonons, permittivity and Born charges with their ground state (8 atoms, 140 k-points, 480-point k-mesh for the density and further k-points of its own for the field's response): 55 s on 16 vCPUs (AMD EPYC).", "pydefect, finite-size charge corrections, 21 runs: 2 to 4 s each on 4 vCPUs (AMD EPYC), summing to 57 s.", "Its runs, timed or not, include those on the perfect crystal, and the semilocal search for the defect's structures."]}}